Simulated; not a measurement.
{"formula": "CsNa2SbS4", "space_group": "I-42m", "property": "Bader charges", "method": {"name": "r²SCAN+rVV10, with Bader's analysis of the density", "program": "our DFT code", "known_error": "In our tests on over 100 crystals, our DFT code's and VASP's mean charges of an element differed by 0.01 e in the median, and by about 0.3 e at most, in perchlorates, where our DFT code's match a calculation with all the electrons."}, "notes": ["A Bader charge is not an oxidation state: in a salt it's usually smaller, and in an alloy it also counts how the atoms share the space.", "Our own script averages the atoms' charges, and gives any maximum of the density on a bond between two like atoms of a non-metal or metalloid to those atoms.", "The values leave out spin–orbit coupling.", "The remaining notes are on the crystal's structure and ground state.", "The gap in r²SCAN+rVV10 is typically 20 to 30% too narrow, by our tests."], "structure": {"cell": {"a": 7.313, "c": 8.759}, "sites": [["Cs", "2a", 0, 0, 0], ["Na", "4d", 0, 0.5, 0.25], ["Sb", "2b", 0, 0, 0.5], ["S", "8i", 0.1873, 0.1873, 0.3497]], "relaxed_in": "r²SCAN+rVV10", "starting_structure": "a calculated one from the Alexandria database"}, "values": {"mean_charges_e": {"Cs": 0.8, "Na": 0.86, "Sb": 1.69, "S": -1.05}, "mean_basin_volumes_Å3": {"Cs": 36.7, "Na": 11.1, "Sb": 18.8, "S": 39.0}}, "ground_state": {"method": "r²SCAN+rVV10", "program": "our DFT code", "energy_above_hull_meV_per_atom": 3, "magnetic_order": "none"}, "run_times": {"this_property": ["Our DFT code, r²SCAN+rVV10 single point with Bader charges (8 atoms, 192 k-points): 37 s on 4 vCPUs (Intel Xeon)."]}}